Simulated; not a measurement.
{"series": "Loss of H from NHZ2 as a radical, in the gas", "what_changes": "the ligand Z, which stays", "about": "These values are gathered from the members' own records, and the series may have further members that aren't given here. A pair of members is compared in the methods that have both. The methods disagree on it if two put it in opposite orders, each by more than any stated margin, and it's otherwise too close to tell if one is within that margin. Signs are counted likewise. A percentage is null where the mean size is within the margin. Agreement between methods doesn't show that they're right.", "quantities": [{"quantity": "the reaction's enthalpy at 298 K, in kJ/mol", "methods_and_checks": ["Single points, in Gaussian bases, on PBE0-D3(BJ) structures, with shared vibrational and spin–orbit terms. CCSD(T) is in a triple-zeta basis, with MP2's correction to quadruple zeta. A member may never have been made. The check that follows covers only the members that are marked as within it. On 36 measured main-group bond enthalpies (nearly all to H, halogens or alkyls, and none of them to Ga or In), ωB97M-V is off by a mean of 10 kJ/mol (3.1%), and passes the marks that were set beforehand."], "members": [{"member": "NH3 (Z = H)", "ωB97M-V": 448.1, "PBE0-D3(BJ)": 435.4, "r²SCAN-D4": 430.3, "ωB97M(2)": 450.0, "CCSD(T)": 445.8}, {"member": "NHF2 (Z = F)", "ωB97M-V": 308.0, "PBE0-D3(BJ)": 290.3, "r²SCAN-D4": 283.8, "ωB97M(2)": 306.3, "CCSD(T)": 309.5}, {"member": "NHCl2 (Z = Cl)", "ωB97M-V": 335.8, "PBE0-D3(BJ)": 316.0, "r²SCAN-D4": 305.6, "ωB97M(2)": 335.5, "CCSD(T)": 334.7}, {"member": "NHBr2 (Z = Br)", "ωB97M-V": 350.0, "PBE0-D3(BJ)": 329.2, "r²SCAN-D4": 318.5, "ωB97M(2)": 348.1, "CCSD(T)": 347.2}, {"member": "NHI2 (Z = I)", "ωB97M-V": 364.7, "PBE0-D3(BJ)": 341.8, "r²SCAN-D4": 329.6, "ωB97M(2)": 360.4, "CCSD(T)": 358.6}], "agreement": {"margin": 4.0, "all methods": {"on_each_member's_sign": {"agree": 5, "disagree": 0}, "on_each_pair's_order": {"agree": 10, "disagree": 0}}, "PBE0-D3(BJ) against ωB97M-V": {"on_each_member's_sign": {"agree": 5, "disagree": 0}, "on_each_pair's_order": {"agree": 10, "disagree": 0}, "mean_difference": -18.8, "mean_absolute_difference_as_percent_of_the_mean_size": 5.2, "mean_absolute_difference_in_changes_between_members_as_percent_of_their_mean_size": 7.6}, "r²SCAN-D4 against ωB97M-V": {"on_each_member's_sign": {"agree": 5, "disagree": 0}, "on_each_pair's_order": {"agree": 10, "disagree": 0}, "mean_difference": -27.8, "mean_absolute_difference_as_percent_of_the_mean_size": 7.7, "mean_absolute_difference_in_changes_between_members_as_percent_of_their_mean_size": 13.6}, "ωB97M(2) against ωB97M-V": {"on_each_member's_sign": {"agree": 5, "disagree": 0}, "on_each_pair's_order": {"agree": 10, "disagree": 0}, "mean_difference": -1.26, "mean_absolute_difference_as_percent_of_the_mean_size": 0.6, "mean_absolute_difference_in_changes_between_members_as_percent_of_their_mean_size": 4.5}, "CCSD(T) against ωB97M-V": {"on_each_member's_sign": {"agree": 5, "disagree": 0}, "on_each_pair's_order": {"agree": 10, "disagree": 0}, "mean_difference": -2.16, "mean_absolute_difference_as_percent_of_the_mean_size": 0.8, "mean_absolute_difference_in_changes_between_members_as_percent_of_their_mean_size": 5.5}}}, {"quantity": "the length of the bond that breaks, in Å", "methods_and_checks": ["Relaxed in PBE0-D3(BJ), in the DFT code. On 33 measured gas-phase bond lengths, PBE0-D3(BJ) is off by a mean of 0.009 Å (0.5%), and passes the marks that were set beforehand."], "members": [{"member": "NH3 (Z = H)", "PBE0-D3(BJ)": 1.012}, {"member": "NHF2 (Z = F)", "PBE0-D3(BJ)": 1.026}, {"member": "NHCl2 (Z = Cl)", "PBE0-D3(BJ)": 1.018}, {"member": "NHBr2 (Z = Br)", "PBE0-D3(BJ)": 1.019}, {"member": "NHI2 (Z = I)", "PBE0-D3(BJ)": 1.019}]}]}